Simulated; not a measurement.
{"formula": "WSe2", "space_group": "P6_3/mmc", "property": "one free layer's structure and bands, and the energy to peel it off the crystal", "method": {"name": "r²SCAN+rVV10, with HSE06 for the gap that is marked so", "program": "dft", "known_error": "In our tests its exfoliation energies lay within the wide scatter of measurements for three crystals and 35% under the one measurement for a fourth, the gaps of 11 monolayers were on average a fifth narrower than tunnelling spectra give on a substrate (which itself narrows them), and the ionisation energies of three dichalcogenides were within 0.15 eV of the usual values on a substrate, so that with the narrow gaps their affinities came out 0.4 to 0.6 eV too large, while wide-gap BN's ionisation energy was 1.5 eV too small. Those tests were all without HSE06."}, "notes": ["The layer's other figures leave out spin–orbit coupling.", "The shortest contact between the crystal's layers is Se–Se.", "The layer was relaxed with about 14 Å of vacuum between its images, keeping its symmetry, and wasn't tested for distortions or unstable vibrations. Its cell is converged to about 0.3% by its stress, with any steps made between relaxations in fixed cells.", "The space group and the ground state are the bulk crystal's, as are the sizes of the errors in the later notes, though their warnings about the method hold for the layer too.", "The remaining notes are on the crystal's structure and ground state.", "The gap in r²SCAN+rVV10 is typically 20 to 30% too narrow, by our tests."], "caution": "Some of these results are doubtful; see the notes after them.", "values": {"exfoliation_energy_meV_per_Å2": 22.8, "exfoliation_energy_meV_per_atom": 72, "layer_band_gap_eV": 1.7, "layer_gap_is_direct": true, "layer_valence_top_at": "K", "layer_conduction_bottom_at": "K", "layer_band_gap_hse06_eV": 2.03, "layer_band_gap_with_spin_orbit_eV": 1.41, "layer_ionisation_energy_eV": 5.35, "layer_electron_affinity_eV": 3.65, "layer_magnetic_order": "none", "layer_thickness_between_outermost_nuclei_Å": 3.33, "layer_strain_when_freed_percent": 0.0, "layer_spacing_in_the_crystal_Å": 6.57, "shortest_contact_between_layers_Å": 3.76}, "structure": {"free_layer": {"layer_group_in_its_standard_setting": "p-6m2", "cell": {"a": 3.3, "b": 3.3, "gamma": 120.0}, "columns": ["element", "x", "y", "height_Å"], "atoms": [["W", 0.3333, 0.6667, 0.0], ["Se", 0.0, 0.0, -1.664], ["Se", 0.0, 0.0, 1.664]], "relaxed_in": "r²SCAN+rVV10"}, "bulk_crystal": {"cell": {"a": 3.3, "c": 13.15}, "sites": [["W", "2c", "1/3", "2/3", 0.25], ["Se", "4f", "1/3", "2/3", 0.6233]], "relaxed_in": "r²SCAN+rVV10", "starting_structure": "a measured one from the Crystallography Open Database"}}, "ground_state": {"method": "r²SCAN+rVV10", "program": "dft", "energy_above_hull_meV_per_atom": 0, "magnetic_order": "none"}, "notes_on_the_results": {"notes": ["Where the edges lie is less sure than the gap, since other valleys may come close.", "In HSE06, by the DFT code, at the same positions and without spin–orbit coupling, the layer's gap is 2.03 eV, direct or nearly so. The crystal's gap in HSE06 is 1.50 eV.", "In the DFT code's r²SCAN+rVV10, the layer's gap is 1.41 eV with spin–orbit coupling and 1.70 eV without."]}, "run_times": {"this_property": ["r²SCAN+rVV10 single point, 8 runs: from 3 s (3 atoms, 72 k-points, cell with vacuum) to 24 s (6 atoms, 147 k-points) on 4 vCPUs, summing to 88 s.", "r²SCAN+rVV10 relaxation in a fixed cell, 2 runs (3 atoms, 49 k-points, cell with vacuum): 12 s (3 steps) and 26 s (5 steps) on 4 vCPUs.", "r²SCAN+rVV10 single point with band energies, 4 runs (3 atoms, 49 k-points, cell with vacuum): from 6 s (bands at 19 k-points) to 16 s (bands at 64 k-points) on 4 vCPUs, summing to 38 s.", "HSE06 single point with band energies, 2 runs: 23 s (3 atoms, 98 k-points, bands at 3 k-points, cell with vacuum) and 38 s (6 atoms, 128 k-points, bands at 2 k-points) on 16 vCPUs.", "r²SCAN+rVV10+SOC single point with band energies (3 atoms, 72 k-points, bands at 10 k-points, cell with vacuum): 36 s on 4 vCPUs (AMD EPYC).", "r²SCAN+rVV10+SOC single point with band energies (3 atoms, 72 k-points, with a search for the band edges, cell with vacuum): 23 s on 16 vCPUs (AMD EPYC).", "Together these used 36 vCPU-minutes."]}}